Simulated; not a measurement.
{"formula": "CaP2O6", "space_group": "P2_1/c", "property": "spin–orbit splittings at the band edges", "method": {"name": "r²SCAN with spin–orbit coupling", "program": "dft", "known_error": "In our tests on 11 semiconductors with no atom heavier than tellurium, r²SCAN's split-off energies were typically 5% under the measured ones (in Carrier and Wei, arXiv:cond-mat/0403409), while its gaps are usually too narrow, and its spin splittings have had only one test against measurement (Sakano et al., arXiv:1205.3005)."}, "notes": ["The bands, and so the gap, were made self-consistent with spin–orbit coupling, with no atom moved.", "The crystal has an inversion, which with time reversal keeps every level twofold, so no band's spins are split.", "Coordinates of k are in the reciprocal axes of the conventional cell.", "The remaining notes are on the crystal's structure and ground state.", "The gap in r²SCAN is typically 20 to 30% too narrow, by our tests."], "structure": {"cell": {"a": 7.002, "b": 7.732, "c": 16.988, "beta": 90.39}, "sites": [["Ca", "4e", 0.0174, 0.1348, 0.3282], ["Ca", "4e", 0.4759, 0.6132, 0.1035], ["P", "4e", 0.1403, 0.1996, 0.537], ["P", "4e", 0.2187, 0.0085, 0.145], ["P", "4e", 0.2673, 0.7138, 0.9115], ["P", "4e", 0.3717, 0.5004, 0.3051], ["O", "4e", 0.0579, 0.0658, 0.1952], ["O", "4e", 0.0819, 0.7417, 0.9626], ["O", "4e", 0.1797, 0.0548, 0.5931], ["O", "4e", 0.1948, 0.1782, 0.4531], ["O", "4e", 0.2231, 0.676, 0.6187], ["O", "4e", 0.2334, 0.1234, 0.0669], ["O", "4e", 0.24, 0.5928, 0.8436], ["O", "4e", 0.2977, 0.5926, 0.3835], ["O", "4e", 0.2994, 0.5802, 0.2312], ["O", "4e", 0.3427, 0.1886, 0.8182], ["O", "4e", 0.4084, 0.0543, 0.1916], ["O", "4e", 0.4254, 0.661, 0.9662]], "relaxed_in": "r²SCAN", "starting_structure": "a measured one from the Crystallography Open Database"}, "values": {"r²SCAN_gap_without_the_coupling_eV": 6.37, "r²SCAN_gap_with_the_coupling_eV": 6.37, "valence_top_at": "near k = (0.13, 0.33, 0.08)", "conduction_bottom_at": "Γ", "valence_spin_splitting_meV": 0, "valence_spin_splitting_coefficient_α_eV_Å": 0, "conduction_spin_splitting_meV": 0, "conduction_spin_splitting_coefficient_α_eV_Å": 0}, "ground_state": {"method": "r²SCAN", "program": "dft", "energy_above_hull_meV_per_atom": 0, "magnetic_order": "none"}, "notes_on_the_results": {"notes": ["Without the coupling, neither edge is a threefold level that lies clear of the other bands, so no split-off energy is given."]}, "run_times": {"this_property": ["r²SCAN+SOC single point with band energies (72 atoms, 12 k-points, with a search for the band edges over many further k-points): 94 s on 16 vCPUs (AMD EPYC)."]}}